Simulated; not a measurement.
{"formula": "Pb2Sn3Se6", "space_group": "C2/m", "property": "plasma frequency and Fermi velocity", "method": {"name": "r²SCAN+rVV10", "program": "The DFT code and BoltzTraP2 26.3.1", "known_error": "In our tests on 28 metals, its plasma frequencies missed the measured ones by 13% in the median and were mostly too high, most of all in the magnets Fe and FeSn, at 1.7 and 2.6 times the measured."}, "notes": ["BoltzTraP2 interpolated the bands from 528 irreducible k-points. The sums over the Fermi surface are at 300 K, without spin–orbit coupling. The plasma frequency is Drude's, unscreened. All electrons are taken to have one mean free path λ, which isn't calculated. Correlations that make electrons heavier are left out."], "caution": "Some of these results are doubtful; see the notes after them.", "values": {"plasma_frequency_eV": 0.91, "rms_fermi_velocity_1e5_m_per_s": 2.5, "resistivity_times_mean_free_path_1e-16_ohm_m2": 158, "lowest_plasma_frequency_eV": 0.81, "highest_plasma_frequency_eV": 0.95, "resistivity_times_mean_free_path_along_best_axis_1e-16_ohm_m2": 141, "resistivity_times_mean_free_path_along_worst_axis_1e-16_ohm_m2": 200}, "structure": {"cell": {"a": 7.392, "b": 12.158, "c": 7.453, "beta": 107.66}, "sites": [["Pb", "4g", 0, 0.1684, 0], ["Sn", "2c", 0, 0, 0.5], ["Sn", "4h", 0, 0.3302, 0.5], ["Se", "4i", 0.2171, 0, 0.2531], ["Se", "8j", 0.2254, 0.1587, 0.7213]], "relaxed_in": "r²SCAN+rVV10", "starting_structure": "a calculated one from the Alexandria database"}, "ground_state": {"method": "r²SCAN+rVV10", "program": "dft", "energy_above_hull_meV_per_atom": 68, "magnetic_order": "none"}, "notes_on_the_results": {"notes": ["The plasma frequency is 0.81 eV at 13° from the normal to the ab plane and 0.95 across that direction, with a root mean square of 0.91. On their own k-mesh, these sums have 0.15 states per eV and atom at the Fermi level.", "The resistivity times λ is 141 × 10⁻¹⁶ Ω m² at 14° from a, 145 along b and 200 at 14° from the normal to the ab plane, with a harmonic mean of 158.", "In this method it has few carriers, whose number rests on a slight overlap of the bands, so these figures are only rough.", "The remaining notes are on the crystal's structure and ground state.", "The ground state's bands, in r²SCAN+rVV10, touch or overlap only slightly, and that functional can close a real gap."]}, "run_times": {"this_property": ["r²SCAN+rVV10 single point with band energies, 5 runs (11 atoms, 160 k-points): from 7 s (bands at 75 k-points) to 47 s (bands at 528 k-points) on 16 vCPUs, summing to 91 s.", "BoltzTraP2, band interpolation and Boltzmann transport, 3 runs (11 atoms, 3 bands): from 3 s (75 irreducible k-points) to 4 s (528 irreducible k-points) on 4 vCPUs (AMD EPYC), summing to 10 s.", "Together these used 25 vCPU-minutes."]}}